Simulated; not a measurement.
{"material": "amorphous SiO₂/largely crystalline HfO₂ with an oxide layer of 75% Ca and 25% Li", "family": "dipole layers between amorphous silica and largely crystalline hafnia", "design": {"dopant": "Ca", "codopant": "Li", "share": 25}, "added_cations_1e14_per_cm2": {"Ca": 5.44, "Li": 1.81}, "method": "Learned potentials made this structure. NEP89 quenched the two films, and PET-MAD relaxed them, and then, with every mass set to 25 u, melted the middle of the stack at 5000 K, held it at 3200 K for 4.5 ps, cooled it to 1400 K in 9 ps and then to 100 K, and relaxed it. r²SCAN at 500 eV (PAW, Γ point, dipole correction) then relaxed it for up to 12 steps, towards 0.12 eV/Å. Atoms tagged 0 stayed where the potentials put them, and those tagged 2 moved as one body. The undoped stacks' and crystalline oxides' values were calculated beforehand in the DFT code, with the same PAW files. A threshold shift is the vacuum step of a blank, which is the same stack with a layer of HfO₂, less this stack's.", "check_against_measurements": "This method missed its check: for six elements, differences between mean shifts were 0.32 V off, where 0.25 was allowed and predicting no change gives 0.44. That supports a large change's direction, and not its size. The other quantities are unchecked. No measured shift was compared for Ca. No measured shift was compared for Li.", "limits": "There is no silicon channel, gate metal or fixed charge, and the layer was put at the interface by hand. The potentials have no explicit long-range electrostatics. PET-MAD's energies favour large dipoles more than r²SCAN's do, so it probably exaggerates differences between layers. The slab's free faces can set its gap. The melt's height is fixed by an assumed volume for each oxide, which the added thickness mostly repeats.", "note": "This is one small glass. Its step scatters from glass to glass by 0.6 to 1.2 V, depending on the layer, so only the mean of many is a prediction. A state's shares are as the DFT code divides it among the atoms, and another division would give other shares.", "zero_of_the_shifts": "The blank only adds HfO₂ to HfO₂, which should shift nothing, yet its vacuum step lies 0.26 ± 0.05 V from that of the stack with no layer, for an unknown cause. So the zero of these shifts is unsure by about that much, and those from the blank were mostly more negative than the measured ones.", "threshold_shift_of_all_cells_V": {"mean": -0.834, "standard_error": 0.082, "cells": 124, "mean_from_the_stack_with_no_layer": -0.563}, "r2SCAN": {"vacuum_step_hafnia_less_silica_eV": -0.104, "slab_gap_eV": 4.017, "highest_filled_state_shares": {"O": 0.93, "Si": 0.0, "Hf": 0.04, "Ca": 0.02, "Li": 0.0}, "lowest_empty_state_shares": {"O": 0.4, "Si": 0.01, "Hf": 0.58, "Ca": 0.01, "Li": 0.0}, "threshold_shift_V": -0.35, "largest_force_left_eV_per_angstrom": 0.101, "dopants": {"Ca": {"effective_coordination_number": 5.03, "oxygen_bond_angstrom": 2.341, "share_of_its_oxygens_on_Si": 0.27, "share_of_its_oxygens_on_Hf": 0.81}, "Li": {"effective_coordination_number": 3.36, "oxygen_bond_angstrom": 1.951, "share_of_its_oxygens_on_Si": 0.62, "share_of_its_oxygens_on_Hf": 0.5}}, "Si_O_Si_bridges": 42, "oxygens_on_one_Si": 12, "O_O_bonds": 0}, "structure_from_the_learned_potentials": {"cell_angstrom": [10.5, 10.5, 29.0], "elements": "O O Si Si Si O O O Si O O Si O O Si O Si O Si Si O O O O O Si O Si O O O O Si O Si Si O O Si O O O O Si O O O O O O Si O O Si O O O O O O Si O Si O Si Si O O O Si Si O O O O O O O Hf O O Hf O Hf O Hf Hf O Hf O Hf Hf O O Hf O O O Hf O O O O O O Hf O O Hf O O Hf O O Hf O Hf O Hf O Hf Hf Hf O Hf O Hf O O O Hf O O O O O O O O O Hf O O Hf Ca O O Ca Li Ca Ca O O O O O Li Ca Ca", "tags": "111000111001100110111010000111100000001000100111101011110011111010111000221111211121221112211211222122211221112111112111122122111212121122111112111111111111111", "positions_angstrom": [[3.216, 8.72, 13.062], [0.25, 1.796, 12.864], [10.464, 7.061, 13.392], [5.177, 0.056, 7.141], [10.236, 8.836, 7.527], [8.065, 0.122, 8.84], [5.217, 6.435, 14.18], [1.076, 2.259, 10.369], [6.714, 3.129, 11.814], [1.141, 4.42, 7.92], [4.697, 5.555, 5.96], [3.296, 4.778, 12.032], [8.215, 3.178, 12.352], [2.021, 5.082, 5.556], [1.091, 3.98, 6.354], [0.278, 7.618, 11.843], [1.575, 7.173, 11.006], [6.965, 6.523, 7.104], [8.97, 9.919, 9.955], [5.658, 5.239, 9.902], [1.127, 6.409, 9.642], [5.476, 10.496, 8.704], [8.454, 6.647, 9.595], [4.266, 1.364, 6.742], [8.49, 2.088, 7.111], [3.159, 6.142, 6.086], [2.283, 10.496, 5.77], [5.071, 0.836, 10.133], [2.251, 6.0, 11.877], [2.854, 3.262, 11.773], [2.534, 8.404, 10.558], [9.384, 10.019, 6.731], [2.674, 8.983, 6.284], [4.204, 9.258, 6.861], [2.622, 1.268, 6.754], [8.585, 3.684, 6.767], [8.774, 4.814, 7.948], [2.877, 6.382, 7.673], [2.627, 2.793, 10.205], [6.706, 0.15, 6.534], [2.934, 7.616, 5.402], [1.292, 8.655, 7.116], [9.75, 0.384, 10.96], [8.154, 0.487, 7.262], [1.854, 2.555, 6.176], [7.887, 8.935, 10.661], [2.832, 4.283, 9.531], [5.847, 3.782, 13.115], [6.805, 4.272, 10.572], [9.471, 7.399, 7.334], [5.061, 4.771, 14.195], [7.084, 4.106, 6.176], [6.026, 6.85, 9.917], [10.207, 1.365, 14.342], [6.163, 1.741, 11.06], [4.431, 10.195, 11.107], [10.009, 3.853, 5.921], [5.543, 4.683, 8.324], [9.262, 8.075, 13.898], [7.534, 6.773, 12.11], [7.397, 7.394, 10.645], [5.13, 6.444, 17.623], [0.606, 1.131, 11.463], [2.164, 1.002, 8.314], [3.083, 9.511, 11.695], [2.068, 5.464, 8.736], [0.681, 0.179, 14.97], [3.956, 1.968, 9.835], [4.536, 5.196, 11.066], [8.352, 6.4, 7.966], [6.032, 5.204, 6.85], [10.206, 9.215, 9.107], [9.419, 3.295, 21.953], [1.913, 10.155, 21.334], [9.549, 1.388, 19.866], [7.924, 6.529, 18.059], [9.945, 5.546, 13.258], [1.252, 7.253, 14.356], [3.356, 8.556, 21.783], [2.767, 6.115, 16.215], [7.51, 6.865, 21.141], [9.576, 9.462, 15.456], [9.998, 8.639, 23.598], [5.951, 3.756, 20.619], [1.944, 1.56, 23.259], [3.125, 1.519, 21.596], [7.168, 7.573, 14.077], [4.992, 5.591, 20.814], [6.637, 5.324, 16.839], [4.173, 3.337, 21.749], [8.73, 1.376, 21.749], [0.494, 0.024, 19.689], [10.172, 8.051, 16.677], [6.854, 4.711, 22.494], [5.96, 10.402, 20.597], [6.035, 9.035, 13.886], [9.81, 6.989, 21.712], [7.256, 7.702, 23.524], [5.981, 6.575, 22.573], [4.895, 9.625, 18.943], [9.924, 10.13, 21.458], [1.549, 3.511, 21.46], [2.025, 8.607, 23.413], [6.916, 1.922, 20.922], [3.659, 0.71, 16.897], [0.67, 6.882, 23.173], [1.767, 6.771, 21.474], [7.833, 4.401, 19.932], [8.67, 8.543, 18.012], [2.579, 5.24, 19.533], [1.936, 4.986, 23.482], [3.286, 9.392, 17.841], [2.674, 8.126, 19.522], [1.482, 10.228, 17.992], [4.693, 2.011, 18.004], [1.893, 1.642, 19.87], [8.764, 5.199, 21.714], [9.244, 10.367, 17.345], [1.347, 3.529, 19.384], [10.348, 2.641, 15.303], [0.958, 6.929, 19.594], [3.067, 5.132, 21.774], [0.556, 3.344, 23.154], [8.075, 3.965, 17.043], [8.426, 8.498, 22.119], [9.94, 1.378, 23.441], [3.317, 7.4, 14.635], [10.371, 5.085, 20.192], [7.629, 8.674, 16.04], [7.423, 10.292, 22.117], [3.599, 5.171, 17.694], [9.96, 5.169, 23.494], [10.251, 8.511, 19.395], [5.44, 8.347, 21.336], [7.457, 9.278, 19.533], [4.672, 1.561, 19.927], [3.986, 6.722, 22.834], [4.352, 10.48, 22.021], [5.14, 4.268, 15.744], [0.429, 5.928, 17.947], [9.232, 4.895, 18.446], [6.338, 1.382, 17.26], [2.789, 3.264, 17.779], [0.732, 10.228, 23.047], [5.866, 10.184, 15.731], [7.479, 5.809, 15.151], [8.751, 0.658, 14.459], [6.009, 7.36, 19.445], [1.709, 9.984, 9.169], [9.122, 4.928, 11.259], [8.787, 4.035, 14.516], [3.521, 4.807, 13.641], [3.787, 8.65, 16.047], [5.356, 3.951, 18.535], [1.864, 0.106, 11.575], [10.389, 3.199, 18.136], [0.875, 6.695, 16.265], [8.425, 1.824, 17.864], [1.497, 1.608, 16.63]]}, "structure_after_r2SCAN": {"cell_angstrom": [10.5, 10.5, 29.0], "elements": "O O Si Si Si O O O Si O O Si O O Si O Si O Si Si O O O O O Si O Si O O O O Si O Si Si O O Si O O O O Si O O O O O O Si O O Si O O O O O O Si O Si O Si Si O O O Si Si O O O O O O O Hf O O Hf O Hf O Hf Hf O Hf O Hf Hf O O Hf O O O Hf O O O O O O Hf O O Hf O O Hf O O Hf O Hf O Hf O Hf Hf Hf O Hf O Hf O O O Hf O O O O O O O O O Hf O O Hf Ca O O Ca Li Ca Ca O O O O O Li Ca Ca", "tags": "111000111001100110111010000111100000001000100111101011110011111010111000221111211121221112211211222122211221112111112111122122111212121122111112111111111111111", "positions_angstrom": [[3.375, 8.7, 12.983], [0.463, 1.717, 12.803], [10.784, 6.897, 13.333], [5.177, 0.056, 7.141], [10.236, 8.836, 7.527], [8.065, 0.122, 8.84], [5.524, 6.284, 14.03], [1.123, 2.256, 10.309], [6.929, 3.061, 11.714], [1.141, 4.42, 7.92], [4.697, 5.555, 5.96], [3.46, 4.689, 12.044], [8.443, 3.091, 12.204], [2.021, 5.082, 5.556], [1.091, 3.98, 6.354], [0.556, 7.626, 11.859], [1.802, 7.154, 10.988], [6.965, 6.523, 7.104], [8.977, 9.915, 9.957], [5.79, 5.164, 9.903], [1.179, 6.387, 9.693], [5.476, 10.496, 8.704], [8.516, 6.654, 9.567], [4.266, 1.364, 6.742], [8.49, 2.088, 7.111], [3.159, 6.142, 6.086], [2.283, 10.496, 5.77], [5.141, 0.86, 10.113], [2.571, 6.022, 11.837], [2.853, 3.239, 11.765], [2.742, 8.364, 10.458], [9.384, 10.019, 6.731], [2.674, 8.983, 6.284], [4.204, 9.258, 6.861], [2.622, 1.268, 6.754], [8.585, 3.684, 6.767], [8.774, 4.814, 7.948], [2.877, 6.382, 7.673], [2.672, 2.801, 10.185], [6.706, 0.15, 6.534], [2.934, 7.616, 5.402], [1.292, 8.655, 7.116], [9.78, 0.397, 10.931], [8.154, 0.487, 7.262], [1.854, 2.555, 6.176], [7.929, 8.906, 10.674], [2.864, 4.287, 9.504], [6.066, 3.616, 13.036], [7.002, 4.219, 10.48], [9.471, 7.399, 7.334], [5.364, 4.637, 14.127], [7.084, 4.106, 6.176], [6.106, 6.784, 10.009], [10.611, 1.203, 14.306], [6.307, 1.712, 10.956], [4.53, 10.251, 11.126], [10.009, 3.853, 5.921], [5.543, 4.683, 8.324], [9.564, 7.856, 13.856], [7.815, 6.642, 12.076], [7.503, 7.343, 10.684], [5.647, 6.176, 17.5], [0.686, 1.09, 11.368], [2.164, 1.002, 8.314], [3.2, 9.489, 11.625], [2.068, 5.464, 8.736], [1.085, -0.035, 14.788], [4.017, 1.99, 9.827], [4.71, 4.947, 11.058], [8.352, 6.4, 7.966], [6.032, 5.204, 6.85], [10.206, 9.215, 9.107], [10.078, 2.975, 21.796], [2.572, 9.835, 21.177], [10.252, 1.085, 19.716], [8.458, 6.209, 17.882], [10.289, 5.388, 13.092], [1.596, 7.043, 14.26], [4.015, 8.236, 21.625], [3.213, 5.995, 16.091], [8.166, 6.549, 20.972], [9.971, 9.277, 15.346], [10.657, 8.319, 23.44], [6.598, 3.433, 20.458], [2.603, 1.24, 23.102], [3.784, 1.199, 21.439], [7.497, 7.368, 14.088], [5.639, 5.27, 20.654], [7.14, 4.967, 16.782], [4.832, 3.017, 21.592], [9.389, 1.056, 21.591], [1.166, -0.297, 19.55], [10.618, 7.813, 16.468], [7.513, 4.391, 22.336], [6.613, 10.099, 20.454], [6.396, 8.832, 13.747], [10.469, 6.669, 21.554], [7.915, 7.382, 23.367], [6.64, 6.255, 22.415], [5.477, 9.354, 18.803], [10.583, 9.81, 21.3], [2.208, 3.191, 21.302], [2.684, 8.287, 23.256], [7.608, 1.599, 20.712], [4.244, 0.433, 16.762], [1.329, 6.562, 23.015], [2.426, 6.451, 21.317], [8.468, 4.074, 19.76], [9.229, 8.225, 17.894], [3.16, 4.943, 19.331], [2.595, 4.666, 23.325], [3.867, 9.105, 17.697], [3.244, 7.852, 19.36], [2.048, 9.938, 17.79], [5.247, 1.752, 17.882], [2.582, 1.317, 19.686], [9.422, 4.879, 21.556], [9.685, 10.077, 17.219], [1.966, 3.207, 19.239], [10.879, 2.463, 15.242], [1.544, 6.619, 19.468], [3.726, 4.812, 21.616], [1.215, 3.024, 22.996], [8.67, 3.686, 16.851], [9.085, 8.178, 21.962], [10.599, 1.058, 23.284], [3.666, 7.261, 14.47], [10.998, 4.761, 20.017], [8.013, 8.416, 15.936], [8.082, 9.972, 21.96], [4.115, 4.926, 17.428], [10.619, 4.849, 23.337], [10.848, 8.211, 19.225], [6.099, 8.027, 21.178], [8.058, 8.962, 19.419], [5.347, 1.301, 19.797], [4.645, 6.402, 22.677], [5.01, 10.16, 21.863], [5.424, 4.118, 15.677], [0.95, 5.717, 17.786], [9.84, 4.587, 18.264], [6.885, 1.199, 17.079], [3.382, 2.973, 17.608], [1.391, 9.908, 22.89], [6.328, 10.03, 15.581], [7.731, 5.446, 14.975], [9.134, 0.553, 14.473], [6.6, 7.041, 19.301], [1.787, 9.974, 9.217], [9.299, 4.891, 11.144], [9.242, 3.8, 14.379], [3.782, 4.682, 13.629], [4.284, 8.437, 15.869], [5.986, 3.675, 18.348], [1.923, 0.02, 11.387], [11.003, 2.911, 17.985], [1.33, 6.472, 16.121], [8.97, 1.556, 17.797], [2.085, 1.345, 16.449]]}, "run_times": ["melt and quench of 2 cells with the learned potential PET-MAD, 64 runs (159 atoms): 1,928 to 5,851 s each on 4 vCPUs (AMD EPYC, Intel Xeon).", "r²SCAN relaxation, 124 runs (159 atoms): 124 to 1,254 s each on 16 vCPUs (AMD EPYC, Intel Xeon).", "HSE06 single point, 4 runs (159 atoms): 362 to 1,818 s each on 16 vCPUs (AMD EPYC, Intel Xeon)."]}